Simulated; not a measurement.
{"formula": "K2MgMnF6", "space_group": "P4/mmm", "property": "band gap", "method": {"name": "HSE06, without phonons or spin–orbit coupling", "program": "dft"}, "notes": ["Whether the gap is direct is judged in the zone of the magnetic cell, which is twice as large as the crystal's primitive cell and folds its bands.", "Excitations within a partly filled d shell can absorb light far below this gap.", "The remaining notes are on the crystal's structure and ground state.", "r²SCAN+U can choose the wrong magnetic order, or give one to a crystal that really has none."], "structure": {"cell": {"a": 5.776, "c": 4.099}, "sites": [["K", "2e", 0, 0.5, 0.5], ["Mg", "1a", 0, 0, 0], ["Mn", "1c", 0.5, 0.5, 0], ["F", "1b", 0, 0, 0.5], ["F", "1d", 0.5, 0.5, 0.5], ["F", "4j", 0.2414, 0.2414, 0]], "relaxed_in": "r²SCAN+U (U = 1.7 eV on Mn)", "starting_structure": "a calculated one, made by putting other elements into a structure from the Materials Project or the Crystallography Open Database and relaxing it with the learned potential PET-OMat"}, "values": {"band_gap_eV": 5.63, "gap_type": "indirect", "least_direct_gap_eV": 5.77, "sizes_of_the_largest_moments_within_atomic_spheres_μB": {"Mn": 4.2}}, "ground_state": {"method": "r²SCAN+U", "program": "dft", "energy_above_hull_meV_per_atom": 6, "band_gap_eV": 4.59, "magnetic_order": "antiferromagnetic"}, "notes_on_the_results": {"on_the_method": {"known_error": "We have no test on such salts of divalent manganese, and in our tests on ten ionic halides without moments, to which it gave 4 to 6 eV, HSE06 was 1.1 to 2.6 eV narrower than the measured band gap."}}, "run_times": {"this_property": ["HSE06 single point with band energies (20 atoms, 3×3×3 k-mesh, bands at 4 k-points, spin-polarised): 38 s on 16 vCPUs (Intel Xeon)."]}}